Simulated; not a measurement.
{"title": "The resistivity that dilute O adds to NbSi2", "method": "Plane-wave PAW DFT in our DFT code, at 570 eV with a Fermi–Dirac smearing of 0.1 eV. In a small cell of 72 sites, r²SCAN relaxed each defect from one or more shaken starts with no symmetry, and the lowest end was searched for lower electronic and magnetic states in each functional but LAK, which is run without spin, and only where r²SCAN finds no moment. A moment that gains under 0.01 eV is dropped. That form, and up to two within 0.2 eV of it, were then relaxed with their symmetry held in a large cell of 243 sites at the crystal's own lattice, which chose between them. The resistivity is that of a lone defect in the infinite metal, to all orders in the large cell's self-consistent potential (on 3×3×3 k-points), and is averaged over its equivalent sites and orientations. One at.% is one defect for each 100 of the crystal's atoms. PBEsol, RPBE and LAK take the same structure, scaled to their own volume of the crystal. It's the cold, dilute limit, with no phonons, clusters or Kondo effect, and with no spin–orbit coupling unless that is named.", "our tests": "In our r²SCAN tests on about ten symmetric defects in six good metals, a denser mesh or a smearing of 0.04 eV changed the resistivity by at most 2%, and a cell of half the size by at most 4% (or 5% for one very weak scatterer). On 28 impurities' places, about twice as many fresh starts of the same kinds found nothing lower by more than about 0.01 eV, but other kinds of start often did. The functionals' spread is no bound on the error. Every guest between the sites also had a separate search, which began with it in a host atom's place. That found a lower form for about one in twelve, all in compounds, and their records give that form or tell of it. About half of all the guests between the sites also had a wider search in VASP, which led to a form lower than ours for about 4% of them, so some of the rest probably have one too. Where H, B, C, N, O, F, P, S, Cl or Ar stands for a host atom, it was also searched from farther off that site. That found a lower form or pair at about one site in five, as their records say. Other guests had that search only in a few roomy hosts. About 600 of the searched sites also had a wider search in VASP, which led to a still lower form or pair at about 4% of them, so some of the rest probably have one too.", "lab check": "This method passed its lab check on elemental metals. The main method differed from the measured residual resistivities of 67 solutes and vacancies, in 12 elemental metals, by 30% on average, where our limit for passing is 35%. The 6 vacancies were off by a factor of 1.6 on average (5 too high), and the 12 solutes in cobalt by a factor of 1.6 on average (11 too low). The worst was a magnetic solute, too low by a factor of 4.9 in r²SCAN, but within a quarter in three other functionals. The main method differed from 6 less certain values, among them Ru's only two, by a factor of 2.3 on average. We found no measurement for Rh, Ir or a compound.", "host": {"formula": "NbSi2", "structure": "C40", "space group": "P6_222 (180)", "a, b and c in r²SCAN, Å": [4.793, 4.793, 6.585]}, "defects": [{"defect": "O between the sites", "the added resistivity in the dilute limit, in µΩ·cm per at.%, as a mean over directions": {"r²SCAN": 38.4, "PBEsol": 37.9, "RPBE": 38.2, "LAK": 39.2}, "the methods' range, as % of their mean": 3, "that resistivity along each axis, in r²SCAN": {"a": 44.8, "c": 25.4}, "that resistivity from the small cell, in r²SCAN": {"relaxed": 38.3}, "the relaxed defect, in r²SCAN": {"nearest atoms' distances from it, Å (and those of their sites in the perfect crystal)": ["2 Si at 1.68 (1.28)"], "largest move of a host atom, Å": 0.43, "swelling of the crystal at a fixed number of sites, Å³, from the stress": 8.0, "Bader charge, e": -1.75, "host atoms' median Bader charges, e": {"Nb": 0.9, "Si": -0.45}}, "search": {"starts": 7, "of which ended in this form": 3, "next lowest ends, in r²SCAN": [{"eV higher, in the small cell": 0.34, "nearest atoms": {"Si": 2, "Nb": 2}, "shortest distance, Å": 1.7}, {"eV higher, in the small cell": 0.53, "nearest atoms": {"Si": 2, "Nb": 2}, "shortest distance, Å": 1.8}]}}, {"defect": "O bound to a vacancy on the Nb site", "the added resistivity in the dilute limit, in µΩ·cm per at.%, as a mean over directions": {"r²SCAN": 70.3, "PBEsol": 70.8, "RPBE": 70.1, "LAK": 69.4}, "the methods' range, as % of their mean": 2, "that resistivity along each axis, in r²SCAN": {"a": 88.6, "c": 33.7}, "that resistivity from the small cell, in r²SCAN": {"relaxed": 70.3, "with the host's atoms left on their sites": 71.4}, "the relaxed defect, in r²SCAN": {"nearest atoms' distances from it, Å (and those of their sites in the perfect crystal)": ["2 Si at 1.73 (1.57)"], "largest move of a host atom, Å": 0.19, "distance from the site's middle, Å": 1.51, "swelling of the crystal at a fixed number of sites, Å³, from the stress": 1.0, "Bader charge, e": -1.66, "host atoms' median Bader charges, e": {"Nb": 0.9, "Si": -0.45}}, "search": {"starts": 7, "of which ended in this form": 1, "next lowest ends, in r²SCAN": [{"eV higher, in the large cell": 0.0, "nearest atoms": {"Si": 3}, "shortest distance, Å": 1.76}, {"eV higher, in the small cell": 0.42, "nearest atoms": {"Si": 2}, "shortest distance, Å": 1.74}]}, "doubts": ["Some of these results are doubtful; see the notes after them."], "notes_on_the_results": {"doubts": ["Another form lies within 0.04 eV, and may be the real one."]}}, {"defect": "O bound to a vacancy on the Si site", "the added resistivity in the dilute limit, in µΩ·cm per at.%, as a mean over directions": {"r²SCAN": 73.3, "PBEsol": 68.6, "RPBE": 71.0, "LAK": 74.0}, "the methods' range, as % of their mean": 8, "that resistivity along each axis, in r²SCAN": {"a": 77.7, "c": 64.6}, "that resistivity from the small cell, in r²SCAN": {"relaxed": 73.5, "with the host's atoms left on their sites": 67.1}, "the relaxed defect, in r²SCAN": {"nearest atoms' distances from it, Å (and those of their sites in the perfect crystal)": ["1 Si at 1.71 (1.57)", "1 Nb at 2.05 (1.94)"], "largest move of a host atom, Å": 0.2, "distance from the site's middle, Å": 1.32, "swelling of the crystal at a fixed number of sites, Å³, from the stress": 2.8, "Bader charge, e": -1.5, "host atoms' median Bader charges, e": {"Nb": 0.9, "Si": -0.45}}, "search": {"starts": 7, "of which ended in this form": 4, "next lowest ends, in r²SCAN": [{"eV higher, in the large cell": 0.06, "nearest atoms": {"Si": 1}, "shortest distance, Å": 1.69}, {"eV higher, in the small cell": 0.47, "nearest atoms": {"Nb": 3, "Si": 2}, "shortest distance, Å": 2.12}, {"eV higher, in the small cell": 3.75, "nearest atoms": {"Si": 1, "Nb": 1}, "shortest distance, Å": 1.71}]}}], "where it sits": {"about": "Each place's energy over the lowest one's, in eV, with any host atom that it replaces returned to the crystal. Vibrations are left out, and this doesn't say how much dissolves. The energies depend on the host's chemical potentials, and are given at the two outer bounds, where one of its own point defects costs nothing. A compound that forms a second phase first can stop an eV or more short of either. A functional is left out if those defects lack it, or if in it they would form by themselves. A place that is lowest at both bounds is lowest at any composition, and otherwise these don't settle it.", "at the bound that is rich in Nb": {"between the sites": {"r²SCAN": 0.42, "PBEsol": 0.28, "RPBE": 0.49}, "bound to a vacancy on the Nb site": {"r²SCAN": 3.57, "PBEsol": 3.53, "RPBE": 3.33}, "bound to a vacancy on the Si site": {"r²SCAN": 0.0, "PBEsol": 0.0, "RPBE": 0.0}}, "at the bound that is rich in Si": {"between the sites": {"r²SCAN": 1.39, "PBEsol": 1.12, "RPBE": 1.35}, "bound to a vacancy on the Nb site": {"r²SCAN": 0.0, "PBEsol": 0.0, "RPBE": 0.0}, "bound to a vacancy on the Si site": {"r²SCAN": 3.24, "PBEsol": 3.02, "RPBE": 2.96}}, "halfway between those": {"between the sites": {"r²SCAN": 0.0, "PBEsol": 0.0, "RPBE": 0.0}, "bound to a vacancy on the Nb site": {"r²SCAN": 0.88, "PBEsol": 1.06, "RPBE": 0.75}, "bound to a vacancy on the Si site": {"r²SCAN": 0.72, "PBEsol": 0.81, "RPBE": 0.56}}}, "series": ["The resistivity of O between the sites in conductors for wiring", "The resistivity of foreign atoms between the sites of NbSi2", "The resistivity of O in place of an atom in conductors for wiring", "The resistivity of foreign atoms on the Nb site of NbSi2", "The resistivity of foreign atoms on the Si site of NbSi2"], "structures, in r²SCAN": {"crystal": {"primitive vectors, Å": [[4.7934, 0.0, 0.0], [-2.3967, 4.1512, 0.0], [0.0, 0.0, 6.585]], "atoms, Å": ["Nb -1.1984 2.0756 1.0975", "Nb 1.1984 2.0756 5.4875", "Nb 2.3967 0 3.2925", "Si 2.3967 2.8337 3.2925", "Si -1.2557 3.4925 5.4875", "Si 1.2557 3.4925 1.0975", "Si 0 1.3176 3.2925", "Si 3.6524 0.6588 5.4875", "Si 1.141 0.6588 1.0975"], "supercell, in primitive vectors": [[3, 0, 0], [0, 3, 0], [0, 0, 3]]}, "O between the sites": {"place in the crystal, Å": [-1.777, 3.078, 4.39], "nearest atoms, from there": ["O 0 0 0", "Si 0.831 0.545 1.36", "Si -0.888 -0.447 -1.36", "Nb 1.764 1.057 -1.095", "Nb -1.798 -0.999 1.095", "Si 1.8 -1.798 -1.113", "Si 0.657 -2.458 1.113", "Si -0.643 2.493 -1.098", "Si -1.837 1.803 1.098", "Nb 3.015 -1.018 1.111", "Nb -0.626 -3.121 -1.111", "Nb 0.58 3.159 1.119", "Nb -3.026 1.077 -1.119", "Nb 0.581 -1.017 -3.331", "Nb 0.59 -1.011 3.331", "Si 3.078 1.739 1.093", "Si -3.045 -1.796 -1.093", "Si 0.49 1.712 -3.281", "Si -1.728 0.432 3.281", "Si 0.491 1.801 3.393", "Si -1.805 0.475 -3.393", "Si 4.17 -0.248 -1.098", "Si -1.87 -3.735 1.098", "Si 1.774 3.909 -1.088", "Si -4.273 0.418 1.088", "Si 3.02 0.409 -3.289", "Si -1.864 -2.411 3.289"]}, "O bound to a vacancy on the Nb site": {"place in the crystal, Å": [-1.198, 2.076, 1.097], "nearest atoms, from there": ["O 0 0 -1.51", "Si 1.111 -0.652 2.112", "Si -1.111 0.652 2.112", "Si 2.308 -1.418 0.005", "Si -2.308 1.418 0.005", "Si -0.086 2.714 0.052", "Si 0.086 -2.714 0.052", "Si -0.182 1.525 -2.296", "Si 0.182 -1.525 -2.296", "Si 2.502 1.433 0.021", "Si -2.502 -1.433 0.021", "Nb 2.409 -0.017 -2.207", "Nb -2.409 0.017 -2.207", "Nb 1.209 2.082 2.21", "Nb -1.209 -2.082 2.21", "Si -1.201 3.402 2.21", "Si 1.201 -3.402 2.21", "Si 2.437 2.717 -2.177", "Si -2.437 -2.717 -2.177", "Si 2.388 -2.756 -2.186", "Si -2.388 2.756 -2.186", "Si 3.596 0.753 2.199", "Si -3.596 -0.753 2.199", "Si -0.07 1.408 4.375", "Si 0.07 -1.408 4.375", "Si 1.214 -0.736 -4.422", "Si -1.214 0.736 -4.422"]}, "O bound to a vacancy on the Si site": {"place in the crystal, Å": [2.397, 2.834, 3.292], "nearest atoms, from there": ["O -1.102 -0.676 0.261", "Si 1.13 0.661 2.162", "Si 0.019 2.59 0.009", "Si -1.133 0.683 -2.271", "Nb 1.207 -0.757 -2.248", "Nb -2.351 1.261 -0.017", "Nb -1.19 -0.745 2.306", "Si 2.32 -1.412 0.014", "Nb -0.025 -2.758 -0.017", "Nb 2.428 1.325 0.006", "Si -2.453 -1.647 -0.137", "Si 1.115 1.938 -2.146", "Si -1.099 1.977 2.187", "Si 1.277 -2.16 2.205", "Si -1.226 -2.183 -2.267", "Nb -1.191 3.407 -2.201", "Nb 1.208 3.419 2.209", "Si -3.64 0.647 2.202", "Si 1.258 -3.484 -2.191", "Nb 3.616 -0.76 2.209", "Nb -3.606 -0.764 -2.234", "Si -1.256 -3.489 2.202", "Si 3.657 0.665 -2.197", "Si 1.132 0.66 -4.404", "Si -1.13 0.675 4.43", "Nb 1.188 -0.76 4.405"]}}, "run_times": ["r²SCAN relaxation of the perfect crystal in our DFT code (9 atoms): 15 s on 8 vCPUs (AMD EPYC).", "r²SCAN relaxations from several starts, without symmetry, in our DFT code, 3 runs (72 to 73 atoms): 1,609 to 3,236 s each on 16 vCPUs (Intel Xeon, Intel Xeon Platinum 8488C).", "r²SCAN search for lower electronic states in our DFT code, 3 runs (72 to 73 atoms): 353 to 780 s each on 16 vCPUs (AMD EPYC, Intel Xeon Platinum 8488C).", "PBEsol stresses of the perfect crystal, for its volume, in our DFT code (9 atoms): 25 s on 8 vCPUs (AMD EPYC).", "PBEsol search for lower electronic states in our DFT code, 3 runs (72 to 73 atoms): 209 to 374 s each on 16 vCPUs (AMD EPYC 9755, Intel Xeon 6975P-C).", "RPBE stresses of the perfect crystal, for its volume, in our DFT code (9 atoms): 24 s on 8 vCPUs (AMD EPYC).", "RPBE search for lower electronic states in our DFT code, 3 runs (72 to 73 atoms): 374 to 562 s each on 16 vCPUs (Intel Xeon 6975P-C, Intel Xeon Platinum 8488C).", "r²SCAN relaxation in our DFT code, in which at least one calculation stopped for want of memory, 4 runs: 364 to 698 s each on 16 vCPUs (AMD EPYC, Intel Xeon, Intel Xeon 6975P-C, Intel Xeon Platinum 8375C).", "r²SCAN relaxation in our DFT code, 4 runs (243 to 244 atoms): 22 to 34 s each on one H100.", "r²SCAN residual resistivity in our DFT code, 8 runs (72 to 244 atoms): 123 to 1,680 s each on 16 vCPUs (AMD EPYC, Intel Xeon, Intel Xeon 6975P-C, Intel Xeon Platinum 8488C).", "PBEsol residual resistivity in our DFT code, in which at least one calculation stopped for want of memory, 2 runs: 411 to 873 s each on 16 vCPUs (Intel Xeon 6975P-C, Intel Xeon Platinum 8375C).", "PBEsol residual resistivity in our DFT code, 2 runs (243 to 244 atoms): 29 to 31 s each on one H100.", "RPBE residual resistivity in our DFT code, in which at least one calculation stopped for want of memory, 2 runs: 580 to 917 s each on 16 vCPUs (Intel Xeon, Intel Xeon 6975P-C).", "RPBE residual resistivity in our DFT code, 2 runs (243 to 244 atoms): 26 to 41 s each on one H100.", "LAK stresses of the perfect crystal, for its volume, in our DFT code (9 atoms): 34 s on 8 vCPUs (AMD EPYC).", "LAK residual resistivity in our DFT code, 2 runs (243 to 244 atoms): 483 to 1,581 s each on 16 vCPUs (AMD EPYC, Intel Xeon).", "r²SCAN single point on the perfect supercell in our DFT code, 2 runs (72 to 243 atoms): 20 to 67 s each on 16 vCPUs (AMD EPYC).", "PBEsol single point on the perfect supercell in our DFT code (243 atoms): 39 s on 16 vCPUs (AMD EPYC).", "RPBE single point on the perfect supercell in our DFT code (243 atoms): 44 s on 16 vCPUs (AMD EPYC).", "r²SCAN stresses of the perfect crystal, for its volume, in our DFT code (9 atoms): 30 s on 8 vCPUs (AMD EPYC).", "r²SCAN relaxation in our DFT code (243 atoms): 915 s on 16 vCPUs (Intel Xeon).", "PBEsol residual resistivity in our DFT code (243 atoms): 1,134 s on 16 vCPUs (Intel Xeon).", "RPBE residual resistivity in our DFT code (243 atoms): 685 s on 16 vCPUs (Intel Xeon).", "LAK residual resistivity in our DFT code, in which at least one calculation stopped for want of memory: 131 s on 16 vCPUs (AMD EPYC).", "LAK residual resistivity in our DFT code (243 atoms): 39 s on one H100."]}